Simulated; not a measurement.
{"formula": "ScZrIr2Ga4", "space_group": "Amm2", "property": "Bader charges", "method": {"name": "r²SCAN, with Bader's analysis of the density", "program": "our DFT code", "known_error": "In our tests on over 100 crystals, our DFT code's and VASP's mean charges of an element differed by 0.01 e in the median, and by about 0.3 e at most, in perchlorates, where our DFT code's match a calculation with all the electrons."}, "notes": ["A Bader charge is not an oxidation state: in a salt it's usually smaller, and in an alloy it also counts how the atoms share the space.", "Our own script averages the atoms' charges, and gives any maximum of the density on a bond between two like atoms of a non-metal or metalloid to those atoms.", "Electrons between the atoms, as in an electride, count as an atom's unless the density has a maximum there.", "The values leave out spin–orbit coupling."], "values": {"mean_charges_e": {"Sc": 1.63, "Zr": 1.67, "Ir": -1.73, "Ga": 0.04}, "mean_basin_volumes_Å3": {"Sc": 11.1, "Zr": 14.4, "Ir": 23.4, "Ga": 15.2}}, "structure": {"cell": {"a": 6.498, "b": 4.213, "c": 9.728}, "sites": [["Sc", "2a", 0, 0, 0], ["Zr", "2b", 0.5, 0, 0.1694], ["Ir", "2a", 0, 0, 0.2884], ["Ir", "2b", 0.5, 0, 0.8831], ["Ga", "4c", 0.2002, 0, 0.7166], ["Ga", "4c", 0.2994, 0, 0.4553]], "relaxed_in": "r²SCAN", "starting_structure": "a calculated one from the Open Quantum Materials Database"}, "ground_state": {"method": "r²SCAN", "program": "our DFT code", "energy_above_hull_meV_per_atom": 30, "magnetic_order": "none"}, "run_times": {"this_property": ["Our DFT code, r²SCAN single point with Bader charges (8 atoms, 750 k-points): 66 s on 4 vCPUs (AMD EPYC)."]}}